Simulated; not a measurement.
{"property": "energy of a planar fault", "host": "Ru", "host_structure": "hcp", "fault": "inclusion of four cubically stacked layers on (0 0 0 1)", "series": ["The inclusion of four cubically stacked layers on (0 0 0 1) in hcp crystals", "Planar faults in hcp Ru"], "definition": "The energy is the excess over the perfect crystal, for each unit of the fault's area. The energy is the whole inclusion's, with both its faces.", "method": "r²SCAN, with plane waves and PAW, in a periodic cell of 14 atoms with no vacuum, and one fault in its 30 Å. The stacking defines the structure, so none was searched for. The atoms and the cell relaxed along the normal, keeping the threefold symmetry. The plane waves faded out smoothly about a cutoff of 450 eV, with Gaussian smearing of 0.2 eV, and energies are taken to zero width. It was relaxed on 23×23×2 (generalised) k-points, and its energy is on 41×41×4 (generalised). The DFT code's search for lower electronic states ran on each final structure, and included magnetic ones. PBEsol, RPBE and LDA repeated it as single points on r²SCAN's structures, at 360, 360 and 360 eV. The structures were scaled by 0.996 for PBEsol, 1.011 for RPBE and 0.990 for LDA, which brings the pure host to that functional's own volume. There is no spin–orbit coupling, and no vibration or temperature. Neighbours are listed out to 3.22 Å, or to 1.22 times the nearest one's distance if that is more.", "known_errors": "Against measured intrinsic faults in eight fcc metals, three of them from compilations, the median error was 7% (11 mJ/m²) in r²SCAN, 9% in PBEsol and 21% in RPBE. Other stackings weren't checked, nor any hcp metal but Co. Cells half as long again moved 14 faults' energies by 1.2 mJ/m² (0.5%) on average, and at most by 9 (2.5%). A metal's expansion is an estimate, corrected by the finer mesh's stress and a guessed stiffness, and can differ by 0.05 Å from its relaxed structure's.", "fault_energy_mJ_per_m2": {"r2SCAN": 1347, "PBEsol": 1318, "RPBE": 1183, "LDA": 1361}, "agreement": "The methods agree on the sign. They span 178, or 14% of their mean size.", "at_the_fault_r2SCAN": {"energy_for_each_cell_of_the_plane_meV": 532.4, "area_of_that_cell_ang2": 6.33, "on_the_coarser_mesh_mJ_per_m2": 1360, "expansion_along_the_normal_ang": 0.17, "before_relaxing_mJ_per_m2": 1500, "layers_by_cubic_or_hexagonal_stacking": "hhhhhcccchhhhh", "nearest_inequivalent_atoms": [{"element": "Ru", "height_ang": -5.43, "stacking": "hexagonal", "neighbours_ang": "3 Ru at 2.626, 3 Ru at 2.652, 6 Ru at 2.704", "bader_charge_e": 0.01}, {"element": "Ru", "height_ang": -3.28, "stacking": "cubic", "neighbours_ang": "3 Ru at 2.652, 9 Ru at 2.704", "bader_charge_e": -0.01}, {"element": "Ru", "height_ang": -1.08, "stacking": "cubic", "neighbours_ang": "3 Ru at 2.658, 9 Ru at 2.704", "bader_charge_e": 0.0}]}, "perfect_crystal_r2SCAN": {"space_group": "P6_3/mmc (194)", "unstrained_cell_to_which_the_indices_refer": {"a_ang": 2.704, "b_ang": 2.704, "c_ang": 4.263, "alpha": 90.0, "beta": 90.0, "gamma": 120.0}, "bulk_modulus_at_fixed_shape_and_sites_GPa": 338, "atoms": [{"element": "Ru", "neighbours_ang": "6 Ru at 2.642, 6 Ru at 2.704", "bader_charge_e": 0.0}]}, "structure_r2SCAN": {"space_group": "R-3m (166)", "cell_ang": [[2.704, 0.0, 0.0], [1.352, 2.342, 0.0], [-1.352, 0.781, 30.007]], "atoms_ang": ["Ru 0.000 0.000 -0.086", "Ru 1.352 0.781 2.044", "Ru 1.352 2.342 4.180", "Ru 1.352 0.781 6.317", "Ru 1.352 2.342 8.428", "Ru 1.352 0.781 10.572", "Ru 2.704 1.561 12.778", "Ru 1.352 2.342 14.929", "Ru 1.352 0.781 17.135", "Ru 0.000 1.561 19.278", "Ru 1.352 0.781 21.390", "Ru 0.000 1.561 23.527", "Ru 1.352 0.781 25.662", "Ru 0.000 1.561 27.792"]}, "run_times": ["r²SCAN relaxation of the perfect crystal, in the DFT code (2 atoms): 19 s on 8 vCPUs (AMD EPYC).", "r²SCAN relaxation of a fault, with single points of it and of the perfect crystal, in the DFT code (14 atoms): 337 s on 16 vCPUs (AMD EPYC).", "PBEsol search for the perfect crystal's volume, in the DFT code (2 atoms): 7 s on 8 vCPUs (AMD EPYC).", "PBEsol single points on r²SCAN's structures, in the DFT code (14 atoms): 103 s on 16 vCPUs (AMD EPYC).", "RPBE search for the perfect crystal's volume, in the DFT code (2 atoms): 9 s on 8 vCPUs (AMD EPYC).", "RPBE single points on r²SCAN's structures, in the DFT code (14 atoms): 97 s on 16 vCPUs (AMD EPYC).", "LDA search for the perfect crystal's volume, in the DFT code (2 atoms): 7 s on 8 vCPUs (AMD EPYC).", "LDA single points on r²SCAN's structures, in the DFT code (14 atoms): 94 s on 16 vCPUs (AMD EPYC)."]}